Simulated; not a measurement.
{"formula": "KNaSmTaO5", "space_group": "P4/nmm", "property": "point defect", "of": {"defect": "Ni on Ta's site"}, "method": {"name": "HSE06 supercell at one k-point, with the atoms held where r²SCAN left them after a search in PBEsol, and corrected for its size", "program": "VASP 6.6.1, with our DFT code for the band gap and the permittivities, and pydefect 0.10.1 for the correction", "known_error": "Twelve levels of V to Ni in five semiconductors, none an oxide or halide, lay 0.2 eV too near the valence band on average and up to 0.75."}, "notes": ["Charges from +1 to −4 were calculated, in a supercell of 72 atoms whose images lie 11.4 Å apart. There, at one mean-value k-point, away from Γ, VASP relaxed 29 defect structures with PBEsol, and then, with r²SCAN, the best at each charge that the defect held. A relaxation stops, often at its first step in the second functional, once it is predicted to gain under 4 meV more in the first or 8 meV in the second, and that gain is counted. One that runs out of steps may have up to 50 meV left. The size correction (after Kumagai and Oba) uses a static permittivity of 12.2 to 12.8 by axis.", "Where Ni has a partly filled d or f shell, its levels are less sure, since its structures and spins come from semilocal functionals, and a hybrid too can misplace such a shell.", "Only the nearest neighbours are listed, so longer bonds may be left out.", "In such a compound of Ta, HSE06's gap may be too wide as well as too narrow, and the levels' depths err with it.", "The remaining notes are on the crystal's structure and ground state.", "Sm is calculated as trivalent, with its 4f electrons held in the core, so their moment and levels are left out. Its PAW file is pslibrary's, regenerated with an added f projector that was set by agreement with VASP.", "Sm's empty 4f level may really lie below the conduction band, and narrow the gap.", "The gap in r²SCAN is usually too narrow, unless a real 4f level lies inside it.", "The ground state's values with spin–orbit coupling are our DFT code's without it, plus the changes that VASP finds in r²SCAN, since our DFT code can't add it with our PAW files that hold 4f electrons in the core."], "caution": "Some of these results are doubtful; see the notes after them.", "values": {"host_band_gap_eV": 5.08, "stable_charges": null, "transition_levels": [{"charges": "+1/0", "above_valence_band_eV": null, "below_conduction_band_eV": null}, {"charges": "0/-1", "above_valence_band_eV": 0.99, "below_conduction_band_eV": 4.09}, {"charges": "-1/-2", "above_valence_band_eV": 2.32, "below_conduction_band_eV": 2.76}, {"charges": "-2/-3", "above_valence_band_eV": 3.45, "below_conduction_band_eV": 1.62}]}, "structure": {"origin_choice": 2, "cell": {"a": 5.691, "c": 8.226}, "sites": [["K", "2a", 0.75, 0.25, 0], ["Na", "2c", 0.25, 0.25, 0.2411], ["Sm", "2b", 0.75, 0.25, 0.5], ["Ta", "2c", 0.25, 0.25, 0.7407], ["O", "2c", 0.25, 0.25, 0.9649], ["O", "8j", 0.0187, 0.0187, 0.6693]], "relaxed_in": "r²SCAN", "starting_structure": "a calculated one from the Materials Project"}, "ground_state": {"method": "r²SCAN", "program": "our DFT code", "energy_above_hull_meV_per_atom": 0, "magnetic_order_without_4f_moments": "none"}, "notes_on_the_results": {"notes": ["VASP then ran HSE06 on five of the defect's structures and on the perfect cell, with the atoms held. Those are the states that were stable in r²SCAN or might become so, with any other spin that lay lowest in PBEsol but that neither of the two could hold, and the hybrid hasn't tested any other charge. The valence-band top is the perfect cell's highest level, moved by r²SCAN's step from its k-point to the true top, and the gap of 5.1 eV is HSE06's by our DFT code. These values leave out spin–orbit coupling, which hardly changes the ground state's gap. The 4f electrons of Sm are held in the core, so any band edge, level or trapping that they would bring is left out.", "The study in r²SCAN has these doubts. At a charge of +1, but for the move of the valence-band top to HSE06's, holes are bound hardly more deeply than in the perfect crystal, if at all, and may lie on the host. So that charge isn't counted. Whether a charge more positive than 0 is stable isn't known, since that turns on an energy that this method can't give. The hybrid ran only on its structures, so a level beside a charge of +1 isn't settled here either.", "As the Fermi level rises through the gap, the defect's charge seems to go from +1 to 0, then −1, then −2, then −3. (+1/0) isn't settled, and came out 0.20 eV above the valence-band top and 4.87 eV below the conduction-band bottom. (0/−1) lies 0.99 eV above the valence-band top and 4.09 eV below the conduction-band bottom. (−1/−2) lies 2.32 eV above the valence-band top and 2.76 eV below the conduction-band bottom. (−2/−3) lies 3.45 eV above the valence-band top and 1.62 eV below the conduction-band bottom.", "Counting from the valence-band top, the study from r²SCAN's energies, in the same gap, has (+1/0) at 0.59 eV; (0/−1) at 1.45 eV; (−1/−2) at 2.72 eV; (−2/−3) at 3.90 eV. Not all of that study's levels are settled.", "At a charge of −3, with two unpaired electrons and 86% of the atoms' spin on one Ni, it has 5 O at 1.98 to 2.06 Å, where Ta had 5 O at 1.84 to 1.95 Å. At a charge of −2, with one unpaired electron and 72% of the atoms' spin on one Ni, it has 5 O at 1.90 to 2.04 Å, where Ta had 5 O at 1.84 to 1.95 Å, and lies 0.3 Å off the site. At a charge of −1, it has 5 O at 1.82 to 1.87 Å, where Ta had 5 O at 1.84 to 1.95 Å. At a charge of 0, with three unpaired electrons and 72% of the atoms' spin on one Ni and one O, it has 5 O at 1.80 to 1.85 Å, where Ta had 5 O at 1.84 to 1.95 Å. At a charge of +1, with four unpaired electrons and 52% of the atoms' spin on one Ni and one O, it has 5 O at 1.79 to 1.83 Å, where Ta had 5 O at 1.84 to 1.95 Å.", "In r²SCAN another spin lay about as low at a charge of −1. The hybrid may not have been run with that spin, so such a charge may be more stable than it seems here."]}, "run_times": {"this_property": ["Our DFT code, r²SCAN single point (18 atoms, 36 k-points): 11 s on 4 vCPUs (Intel Xeon).", "Our DFT code, HSE06 single point (18 atoms, 32 k-points): 41 s on 16 vCPUs (Intel Xeon).", "Our DFT code, r²SCAN single point with band energies (18 atoms, 64 k-points, bands at 4 k-points): 17 s on 4 vCPUs (Intel Xeon).", "Our DFT code, r²SCAN DFPT Γ-point phonons, permittivity and Born charges with their ground state (18 atoms, 36 k-points): 3.5 min on 16 vCPUs (AMD EPYC).", "pydefect, finite-size charge corrections, 38 runs: 1 to 4 s each on 4 vCPUs, summing to 92 s.", "Its runs, timed or not, include those on the perfect crystal, and the semilocal search for the defect's structures."]}}